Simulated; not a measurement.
{"material": "amorphous Ta₀.₉Be₀.₁O₁.₄₃N₀.₆₁ on 4H-SiC", "family": "amorphous insulators on GaN and silicon carbide", "design": {"channel": "4H-SiC", "host": "Ta", "guest": "Be", "share": 0.1, "nitrogen": 0.3}, "what": "one periodic stack of amorphous Ta₀.₉Be₀.₁O₁.₄₃N₀.₆₁ and 4H-SiC(0001), with two interfaces", "formula": "Be3Ta29C120H24N23O53Si120", "method": "Quenched from the melt with the learned potential PET-MAD, and partly relaxed in r²SCAN with the channel's inner planes held. The barriers use this stack's line-up, HSE06 edges for the channel, and dielectric-dependent PBE0 edges for the vibrating glass. The channel is two mirrored halves, whose backs are capped with hydrogen and face each other across a gap.", "check_against_measurements": {"summary": "Barriers for holes were compared with 18 photoemission values from three groups, mostly of simple oxides on GaN. A change of insulator within one group's values was 0.63 eV off, against 1.03 eV for predicting no change, but among the metal oxides alone it was hardly better than predicting no change. Barriers for electrons failed the same check (1.6 eV off, no better than no change), and oxynitrides, the interface's own dipole and the other properties are unchecked.", "properties": {"barrier for holes": {"bar": "missed, with an error in a change of 0.63 eV, where 0.5 was allowed and predicting no change gives 1.03", "least_change_taken_as_resolved": "0.65 eV"}}, "failed": {"barrier for electrons": "an error in a change of 1.63 eV, against a bar of 0.50 and 1.60 for predicting no change"}}, "known_limit": "Against 12 measured cases on GaN and SiC, ten of this method's conduction edges were within about 0.8 eV, as often high as low. MgO's was about 3 eV too low, and that of an oxide of Al and Ti 1.5 eV too high. So a change in the barrier for electrons between insulators was no better than predicting none.", "caveats": ["By our own rule, a cell is partly crystallised if its cations' strongest Bragg peak is over half a perfect crystal's. Glassy ones have 0.15 to 0.4 of it, and some lie between.", "The hybrid's gaps of these glasses can miss those of real films by about 2 eV either way. Silica's is 9.9 eV against a measured 8.9 (Afanas'ev and Stesmans, 2000), and MgO's barriers on GaN are 2.3 eV for holes and 0.1 for electrons, against a measured 1.2 and 2.8 (Supardan and colleagues, 2019)."], "quench_ps": 14.1, "partly_crystallised": false, "strongest_bragg_peak_of_the_cations": 0.209, "barriers_ev": {"electrons": 0.277, "holes": 0.464}, "r2scan_gap_at_one_k_point_ev": 1.187, "largest_force_left_ev_angstrom": 0.061, "structure_from_learned_potential": {"lattice_angstrom": [[9.228, 5.328, 0.0], [-9.228, 5.328, 0.0], [0.0, 0.0, 45.446]], "sites_fractional": [["Si", 0.9986, 0.5005, 0.6032], ["Si", 0.1715, 0.8344, 0.6048], ["Si", 0.0031, 0.0077, 0.6051], ["Si", 0.1653, 0.3359, 0.603], ["Si", 0.3324, 0.6702, 0.6043], ["Si", 0.3323, 0.1672, 0.6005], ["Si", 0.4988, 0.5032, 0.6024], ["Si", 0.6677, 0.8408, 0.6036], ["Si", 0.5004, 0.0046, 0.6038], ["Si", 0.6667, 0.3393, 0.6013], ["Si", 0.8344, 0.6712, 0.5954], ["Si", 0.8334, 0.1682, 0.6034], ["C", 0.1652, 0.6673, 0.5898], ["C", 0.3328, 0.9995, 0.5887], ["C", 0.1665, 0.1697, 0.5887], ["C", 0.3326, 0.5035, 0.5897], ["C", 0.4994, 0.8368, 0.5896], ["C", 0.4997, 0.337, 0.5885], ["C", 0.6672, 0.6715, 0.5891], ["C", 0.8355, 0.0022, 0.5894], ["C", 0.6674, 0.1712, 0.5893], ["C", 0.834, 0.5038, 0.5884], ["C", 0.0039, 0.8382, 0.5912], ["C", 0.9987, 0.3354, 0.589], ["Si", 0.167, 0.6668, 0.548], ["Si", 0.3335, 0.9991, 0.5475], ["Si", 0.1659, 0.1673, 0.5475], ["Si", 0.3326, 0.5004, 0.5479], ["Si", 0.4997, 0.8343, 0.548], ["Si", 0.4995, 0.3336, 0.5471], ["Si", 0.6662, 0.6678, 0.5468], ["Si", 0.8339, 0.0008, 0.548], ["Si", 0.6665, 0.1667, 0.5477], ["Si", 0.8336, 0.4999, 0.5465], ["Si", 0.0017, 0.8352, 0.5475], ["Si", 0.9999, 0.3336, 0.5477], ["C", 0.1667, 0.5, 0.5339], ["C", 0.3333, 0.8333, 0.5339], ["C", 0.1667, 1.0, 0.5339], ["C", 0.3333, 0.3333, 0.5339], ["C", 0.5, 0.6667, 0.5339], ["C", 0.5, 0.1667, 0.5339], ["C", 0.6667, 0.5, 0.5339], ["C", 0.8333, 0.8333, 0.5339], ["C", 0.6667, 1.0, 0.5339], ["C", 0.8333, 0.3333, 0.5339], ["C", 0.0, 0.6667, 0.5339], ["C", 0.0, 0.1667, 0.5339], ["Si", 0.1667, 0.5, 0.4922], ["Si", 0.3333, 0.8333, 0.4922], ["Si", 0.1667, 1.0, 0.4922], ["Si", 0.3333, 0.3333, 0.4922], ["Si", 0.5, 0.6667, 0.4922], ["Si", 0.5, 0.1667, 0.4922], ["Si", 0.6667, 0.5, 0.4922], ["Si", 0.8333, 0.8333, 0.4922], ["Si", 0.6667, 1.0, 0.4922], ["Si", 0.8333, 0.3333, 0.4922], ["Si", 0.0, 0.6667, 0.4922], ["Si", 0.0, 0.1667, 0.4922], ["C", 0.1667, 0.6667, 0.4783], ["C", 0.3333, 0.0, 0.4783], ["C", 0.1667, 0.1667, 0.4783], ["C", 0.3333, 0.5, 0.4783], ["C", 0.5, 0.8333, 0.4783], ["C", 0.5, 0.3333, 0.4783], ["C", 0.6667, 0.6667, 0.4783], ["C", 0.8333, 0.0, 0.4783], ["C", 0.6667, 0.1667, 0.4783], ["C", 0.8333, 0.5, 0.4783], ["C", 0.0, 0.8333, 0.4783], ["C", 0.0, 0.3333, 0.4783], ["Si", 0.1667, 0.6667, 0.4368], ["Si", 0.3333, 0.0, 0.4368], ["Si", 0.1667, 0.1667, 0.4368], ["Si", 0.3333, 0.5, 0.4368], ["Si", 0.5, 0.8333, 0.4368], ["Si", 0.5, 0.3333, 0.4368], ["Si", 0.6667, 0.6667, 0.4368], ["Si", 0.8333, 0.0, 0.4368], ["Si", 0.6667, 0.1667, 0.4368], ["Si", 0.8333, 0.5, 0.4368], ["Si", 0.0, 0.8333, 0.4368], ["Si", 0.0, 0.3333, 0.4368], ["C", 1.0, 0.5, 0.4231], ["C", 0.1667, 0.8333, 0.4231], ["C", 0.0, 0.0, 0.4231], ["C", 0.1667, 0.3333, 0.4231], ["C", 0.3333, 0.6667, 0.4231], ["C", 0.3333, 0.1667, 0.4231], ["C", 0.5, 0.5, 0.4231], ["C", 0.6667, 0.8333, 0.4231], ["C", 0.5, 1.0, 0.4231], ["C", 0.6667, 0.3333, 0.4231], ["C", 0.8333, 0.6667, 0.4231], ["C", 0.8333, 0.1667, 0.4231], ["Si", 1.0, 0.5, 0.3814], ["Si", 0.1667, 0.8333, 0.3814], ["Si", 0.0, 0.0, 0.3814], ["Si", 0.1667, 0.3333, 0.3814], ["Si", 0.3333, 0.6667, 0.3814], ["Si", 0.3333, 0.1667, 0.3814], ["Si", 0.5, 0.5, 0.3814], ["Si", 0.6667, 0.8333, 0.3814], ["Si", 0.5, 1.0, 0.3814], ["Si", 0.6667, 0.3333, 0.3814], ["Si", 0.8333, 0.6667, 0.3814], ["Si", 0.8333, 0.1667, 0.3814], ["C", 0.1667, 0.6667, 0.3675], ["C", 0.3333, 0.0, 0.3675], ["C", 0.1667, 0.1667, 0.3675], ["C", 0.3333, 0.5, 0.3675], ["C", 0.5, 0.8333, 0.3675], ["C", 0.5, 0.3333, 0.3675], ["C", 0.6667, 0.6667, 0.3675], ["C", 0.8333, 0.0, 0.3675], ["C", 0.6667, 0.1667, 0.3675], ["C", 0.8333, 0.5, 0.3675], ["C", 0.0, 0.8333, 0.3675], ["C", 0.0, 0.3333, 0.3675], ["H", 0.1667, 0.6667, 0.344], ["H", 0.3333, 0.0, 0.344], ["H", 0.1667, 0.1667, 0.344], ["H", 0.3333, 0.5, 0.344], ["H", 0.5, 0.8333, 0.344], ["H", 0.5, 0.3333, 0.344], ["H", 0.6667, 0.6667, 0.344], ["H", 0.8333, 0.0, 0.344], ["H", 0.6667, 0.1667, 0.344], ["H", 0.8333, 0.5, 0.344], ["H", 0.0, 0.8333, 0.344], ["H", 0.0, 0.3333, 0.344], ["Si", 0.0, 0.5022, 0.9998], ["Si", 0.167, 0.8363, 0.0008], ["Si", 0.9988, 0.0047, 0.0002], ["Si", 0.1717, 0.3376, 0.9984], ["Si", 0.3316, 0.6709, 0.9996], ["Si", 0.3336, 0.172, 0.9996], ["Si", 0.5023, 0.5036, 0.9995], ["Si", 0.6689, 0.8397, 0.9999], ["Si", 0.5047, 0.0118, 0.9983], ["Si", 0.6677, 0.3416, 0.0009], ["Si", 0.8337, 0.6708, 0.9995], ["Si", 0.8359, 0.1716, 0.0011], ["C", 0.1656, 0.669, 0.0145], ["C", 0.335, 0.0049, 0.0128], ["C", 0.167, 0.1703, 0.0134], ["C", 0.3356, 0.5046, 0.0128], ["C", 0.5003, 0.84, 0.0122], ["C", 0.4994, 0.3367, 0.0145], ["C", 0.6664, 0.6709, 0.0135], ["C", 0.8336, 0.0045, 0.0147], ["C", 0.6698, 0.1741, 0.0138], ["C", 0.8354, 0.5046, 0.0141], ["C", 0.0005, 0.8379, 0.0133], ["C", 0.0043, 0.3372, 0.0132], ["Si", 0.1662, 0.6668, 0.0555], ["Si", 0.3339, 0.001, 0.055], ["Si", 0.1667, 0.1675, 0.0551], ["Si", 0.3337, 0.5007, 0.0549], ["Si", 0.5, 0.8347, 0.0547], ["Si", 0.4997, 0.3339, 0.0556], ["Si", 0.6663, 0.6672, 0.0551], ["Si", 0.8334, 0.0006, 0.0557], ["Si", 0.667, 0.1677, 0.0554], ["Si", 0.8338, 0.5008, 0.0554], ["Si", 0.9998, 0.8339, 0.0552], ["Si", 0.0012, 0.3341, 0.0551], ["C", 0.1667, 0.5, 0.0691], ["C", 0.3333, 0.8333, 0.0691], ["C", 0.1667, 1.0, 0.0691], ["C", 0.3333, 0.3333, 0.0691], ["C", 0.5, 0.6667, 0.0691], ["C", 0.5, 0.1667, 0.0691], ["C", 0.6667, 0.5, 0.0691], ["C", 0.8333, 0.8333, 0.0691], ["C", 0.6667, 1.0, 0.0691], ["C", 0.8333, 0.3333, 0.0691], ["C", 0.0, 0.6667, 0.0691], ["C", 0.0, 0.1667, 0.0691], ["Si", 0.1667, 0.5, 0.1108], ["Si", 0.3333, 0.8333, 0.1108], ["Si", 0.1667, 1.0, 0.1108], ["Si", 0.3333, 0.3333, 0.1108], ["Si", 0.5, 0.6667, 0.1108], ["Si", 0.5, 0.1667, 0.1108], ["Si", 0.6667, 0.5, 0.1108], ["Si", 0.8333, 0.8333, 0.1108], ["Si", 0.6667, 1.0, 0.1108], ["Si", 0.8333, 0.3333, 0.1108], ["Si", 0.0, 0.6667, 0.1108], ["Si", 0.0, 0.1667, 0.1108], ["C", 0.1667, 0.6667, 0.1247], ["C", 0.3333, 0.0, 0.1247], ["C", 0.1667, 0.1667, 0.1247], ["C", 0.3333, 0.5, 0.1247], ["C", 0.5, 0.8333, 0.1247], ["C", 0.5, 0.3333, 0.1247], ["C", 0.6667, 0.6667, 0.1247], ["C", 0.8333, 0.0, 0.1247], ["C", 0.6667, 0.1667, 0.1247], ["C", 0.8333, 0.5, 0.1247], ["C", 0.0, 0.8333, 0.1247], ["C", 0.0, 0.3333, 0.1247], ["Si", 0.1667, 0.6667, 0.1662], ["Si", 0.3333, 0.0, 0.1662], ["Si", 0.1667, 0.1667, 0.1662], ["Si", 0.3333, 0.5, 0.1662], ["Si", 0.5, 0.8333, 0.1662], ["Si", 0.5, 0.3333, 0.1662], ["Si", 0.6667, 0.6667, 0.1662], ["Si", 0.8333, 0.0, 0.1662], ["Si", 0.6667, 0.1667, 0.1662], ["Si", 0.8333, 0.5, 0.1662], ["Si", 0.0, 0.8333, 0.1662], ["Si", 0.0, 0.3333, 0.1662], ["C", 1.0, 0.5, 0.1799], ["C", 0.1667, 0.8333, 0.1799], ["C", 0.0, 0.0, 0.1799], ["C", 0.1667, 0.3333, 0.1799], ["C", 0.3333, 0.6667, 0.1799], ["C", 0.3333, 0.1667, 0.1799], ["C", 0.5, 0.5, 0.1799], ["C", 0.6667, 0.8333, 0.1799], ["C", 0.5, 1.0, 0.1799], ["C", 0.6667, 0.3333, 0.1799], ["C", 0.8333, 0.6667, 0.1799], ["C", 0.8333, 0.1667, 0.1799], ["Si", 1.0, 0.5, 0.2216], ["Si", 0.1667, 0.8333, 0.2216], ["Si", 0.0, 0.0, 0.2216], ["Si", 0.1667, 0.3333, 0.2216], ["Si", 0.3333, 0.6667, 0.2216], ["Si", 0.3333, 0.1667, 0.2216], ["Si", 0.5, 0.5, 0.2216], ["Si", 0.6667, 0.8333, 0.2216], ["Si", 0.5, 1.0, 0.2216], ["Si", 0.6667, 0.3333, 0.2216], ["Si", 0.8333, 0.6667, 0.2216], ["Si", 0.8333, 0.1667, 0.2216], ["C", 0.1667, 0.6667, 0.2355], ["C", 0.3333, 0.0, 0.2355], ["C", 0.1667, 0.1667, 0.2355], ["C", 0.3333, 0.5, 0.2355], ["C", 0.5, 0.8333, 0.2355], ["C", 0.5, 0.3333, 0.2355], ["C", 0.6667, 0.6667, 0.2355], ["C", 0.8333, 0.0, 0.2355], ["C", 0.6667, 0.1667, 0.2355], ["C", 0.8333, 0.5, 0.2355], ["C", 0.0, 0.8333, 0.2355], ["C", 0.0, 0.3333, 0.2355], ["H", 0.1667, 0.6667, 0.259], ["H", 0.3333, 0.0, 0.259], ["H", 0.1667, 0.1667, 0.259], ["H", 0.3333, 0.5, 0.259], ["H", 0.5, 0.8333, 0.259], ["H", 0.5, 0.3333, 0.259], ["H", 0.6667, 0.6667, 0.259], ["H", 0.8333, 0.0, 0.259], ["H", 0.6667, 0.1667, 0.259], ["H", 0.8333, 0.5, 0.259], ["H", 0.0, 0.8333, 0.259], ["H", 0.0, 0.3333, 0.259], ["O", 0.3712, 0.5032, 0.689], ["O", 0.1058, 0.948, 0.866], ["O", 0.4868, 0.9928, 0.7976], ["Ta", 0.481, 0.8407, 0.8259], ["O", 0.4514, 0.0492, 0.9046], ["O", 0.5109, 0.5252, 0.6375], ["N", 0.1981, 0.6919, 0.694], ["O", 0.1642, 0.8234, 0.9646], ["N", 0.3913, 0.1917, 0.6891], ["O", 0.5957, 0.7822, 0.8087], ["O", 0.9128, 0.634, 0.8096], ["Ta", 0.0742, 0.0201, 0.7337], ["O", 0.3247, 0.6766, 0.6402], ["N", 0.8801, 0.5498, 0.6972], ["Ta", 0.165, 0.1426, 0.8633], ["O", 0.2941, 0.2068, 0.83], ["Be", 0.8186, 0.0917, 0.7288], ["Ta", 0.5036, 0.917, 0.8903], ["O", 0.3396, 0.1609, 0.636], ["N", 0.1385, 0.9107, 0.7001], ["O", 0.0052, 0.3483, 0.6888], ["O", 0.6916, 0.1036, 0.743], ["Ta", 0.3522, 0.7135, 0.7188], ["O", 0.9804, 0.4333, 0.8176], ["Ta", 0.1897, 0.0446, 0.6698], ["Ta", 0.535, 0.1978, 0.6622], ["N", 0.1301, 0.1567, 0.6942], ["O", 0.9511, 0.1716, 0.9165], ["N", 0.0113, 0.1658, 0.8507], ["Ta", 0.2939, 0.5753, 0.8896], ["N", 0.004, 0.4962, 0.9615], ["O", 0.9655, 0.9231, 0.8102], ["Ta", 0.5977, 0.1467, 0.7722], ["N", 0.419, 0.7361, 0.8631], ["O", 0.6614, 0.3574, 0.9648], ["Ta", 0.8686, 0.7062, 0.9025], ["O", 0.7382, 0.3034, 0.7913], ["N", 0.0814, 0.6817, 0.7584], ["Ta", 0.3666, 0.3382, 0.7098], ["O", 0.1896, 0.9821, 0.7633], ["Be", 0.6765, 0.5278, 0.9505], ["O", 0.5741, 0.0072, 0.8532], ["Ta", 0.9325, 0.328, 0.9315], ["O", 0.6872, 0.8615, 0.9643], ["O", 0.703, 0.557, 0.9163], ["O", 0.3157, 0.7517, 0.911], ["Ta", 0.0029, 0.8119, 0.8317], ["N", 0.5175, 0.8195, 0.6909], ["O", 0.1831, 0.8338, 0.6408], ["Ta", 0.3391, 0.332, 0.9354], ["O", 0.8237, 0.0535, 0.6942], ["N", 0.8332, 0.1535, 0.6406], ["Ta", 0.8364, 0.9925, 0.9373], ["O", 0.5103, 0.4915, 0.9629], ["O", 0.0341, 0.6974, 0.9123], ["Ta", 0.0035, 0.1844, 0.6653], ["O", 0.6828, 0.6717, 0.6894], ["O", 0.1924, 0.8489, 0.8168], ["N", 0.5109, 0.025, 0.642], ["N", 0.6069, 0.7156, 0.7487], ["Ta", 0.0791, 0.3418, 0.8297], ["Ta", 0.1096, 0.331, 0.755], ["Ta", 0.0407, 0.7106, 0.7165], ["O", 0.9785, 0.4, 0.7567], ["O", 0.9758, 0.495, 0.6386], ["O", 0.9837, 0.0093, 0.9643], ["O", 0.6616, 0.9463, 0.9113], ["O", 0.4628, 0.2085, 0.7688], ["O", 0.3114, 0.6699, 0.964], ["O", 0.2236, 0.2284, 0.9017], ["Ta", 0.5336, 0.6654, 0.6682], ["N", 0.259, 0.2551, 0.7459], ["Be", 0.2326, 0.731, 0.6585], ["O", 0.2324, 0.456, 0.8555], ["Ta", 0.4582, 0.6309, 0.7769], ["N", 0.9187, 0.8144, 0.7319], ["O", 0.5529, 0.4418, 0.7223], ["Ta", 0.7204, 0.6453, 0.7314], ["N", 0.9702, 0.1246, 0.744], ["O", 0.843, 0.1734, 0.9645], ["O", 0.3362, 0.1868, 0.9635], ["O", 0.1935, 0.3389, 0.962], ["Ta", 0.155, 0.6725, 0.9414], ["Ta", 0.8708, 0.397, 0.6749], ["O", 0.8167, 0.6577, 0.9643], ["O", 0.3333, 0.7148, 0.7969], ["Ta", 0.6596, 0.9957, 0.6677], ["Ta", 0.5716, 0.202, 0.9329], ["O", 0.1482, 0.327, 0.6387], ["O", 0.6703, 0.3597, 0.6376], ["N", 0.6547, 0.8423, 0.6409], ["N", 0.6885, 0.2131, 0.6849], ["O", 0.4882, 0.3077, 0.9179], ["O", 0.3786, 0.8648, 0.7445], ["N", 0.7571, 0.285, 0.915], ["N", 0.159, 0.3142, 0.7943], ["N", 0.2951, 0.5447, 0.7456], ["Ta", 0.9017, 0.5007, 0.7819], ["Ta", 0.2402, 0.8415, 0.7768], ["O", 0.8526, 0.6984, 0.8623], ["O", 0.1007, 0.4849, 0.9086], ["O", 0.3932, 0.5137, 0.9122], ["O", 0.7786, 0.5339, 0.7573], ["O", 0.5226, 0.0502, 0.9629], ["Ta", 0.3393, 0.2738, 0.7884], ["N", 0.0259, 0.0262, 0.6424], ["O", 0.8777, 0.8823, 0.9114], ["N", 0.467, 0.4678, 0.7908]]}, "structure_after_r2scan": {"lattice_angstrom": [[9.228, 5.328, 0.0], [-9.228, 5.328, 0.0], [0.0, 0.0, 45.446]], "sites_fractional": [["Si", 0.9982, 0.4974, 0.6036], ["Si", 0.1699, 0.8306, 0.6048], ["Si", 0.0019, 0.0033, 0.6048], ["Si", 0.1643, 0.3322, 0.6034], ["Si", 0.3305, 0.6664, 0.6043], ["Si", 0.3312, 0.1633, 0.6012], ["Si", 0.4982, 0.4988, 0.6023], ["Si", 0.6665, 0.8359, 0.6037], ["Si", 0.4988, 0.9995, 0.6042], ["Si", 0.6655, 0.3345, 0.6022], ["Si", 0.8331, 0.6676, 0.5958], ["Si", 0.8326, 0.1648, 0.6039], ["C", 0.1637, 0.6642, 0.5896], ["C", 0.332, 0.9965, 0.589], ["C", 0.1665, 0.167, 0.5888], ["C", 0.332, 0.5, 0.59], ["C", 0.4987, 0.833, 0.5898], ["C", 0.4991, 0.333, 0.5889], ["C", 0.666, 0.6677, 0.589], ["C", 0.8341, 0.9991, 0.5896], ["C", 0.6663, 0.1675, 0.5897], ["C", 0.8325, 0.4999, 0.589], ["C", 0.0026, 0.8346, 0.5908], ["C", 0.9982, 0.3327, 0.5893], ["Si", 0.1666, 0.6662, 0.5481], ["Si", 0.3334, 0.9985, 0.5478], ["Si", 0.1661, 0.167, 0.5477], ["Si", 0.3324, 0.4996, 0.5481], ["Si", 0.4997, 0.8339, 0.5482], ["Si", 0.4993, 0.3327, 0.5474], ["Si", 0.6662, 0.6673, 0.5469], ["Si", 0.8336, 0.0004, 0.5481], ["Si", 0.6662, 0.1662, 0.548], ["Si", 0.8333, 0.4993, 0.5468], ["Si", 0.0012, 0.8343, 0.5475], ["Si", 0.9999, 0.3331, 0.548], ["C", 0.1667, 0.5, 0.5339], ["C", 0.3333, 0.8333, 0.5339], ["C", 0.1667, 1.0, 0.5339], ["C", 0.3333, 0.3333, 0.5339], ["C", 0.5, 0.6667, 0.5339], ["C", 0.5, 0.1667, 0.5339], ["C", 0.6667, 0.5, 0.5339], ["C", 0.8333, 0.8333, 0.5339], ["C", 0.6667, 1.0, 0.5339], ["C", 0.8333, 0.3333, 0.5339], ["C", 0.0, 0.6667, 0.5339], ["C", 0.0, 0.1667, 0.5339], ["Si", 0.1667, 0.5, 0.4922], ["Si", 0.3333, 0.8333, 0.4922], ["Si", 0.1667, 1.0, 0.4922], ["Si", 0.3333, 0.3333, 0.4922], ["Si", 0.5, 0.6667, 0.4922], ["Si", 0.5, 0.1667, 0.4922], ["Si", 0.6667, 0.5, 0.4922], ["Si", 0.8333, 0.8333, 0.4922], ["Si", 0.6667, 1.0, 0.4922], ["Si", 0.8333, 0.3333, 0.4922], ["Si", 0.0, 0.6667, 0.4922], ["Si", 0.0, 0.1667, 0.4922], ["C", 0.1667, 0.6667, 0.4783], ["C", 0.3333, 0.0, 0.4783], ["C", 0.1667, 0.1667, 0.4783], ["C", 0.3333, 0.5, 0.4783], ["C", 0.5, 0.8333, 0.4783], ["C", 0.5, 0.3333, 0.4783], ["C", 0.6667, 0.6667, 0.4783], ["C", 0.8333, 0.0, 0.4783], ["C", 0.6667, 0.1667, 0.4783], ["C", 0.8333, 0.5, 0.4783], ["C", 0.0, 0.8333, 0.4783], ["C", 0.0, 0.3333, 0.4783], ["Si", 0.1667, 0.6667, 0.4368], ["Si", 0.3333, 0.0, 0.4368], ["Si", 0.1667, 0.1667, 0.4368], ["Si", 0.3333, 0.5, 0.4368], ["Si", 0.5, 0.8333, 0.4368], ["Si", 0.5, 0.3333, 0.4368], ["Si", 0.6667, 0.6667, 0.4368], ["Si", 0.8333, 0.0, 0.4368], ["Si", 0.6667, 0.1667, 0.4368], ["Si", 0.8333, 0.5, 0.4368], ["Si", 0.0, 0.8333, 0.4368], ["Si", 0.0, 0.3333, 0.4368], ["C", 1.0, 0.5, 0.4231], ["C", 0.1667, 0.8333, 0.4231], ["C", 0.0, 0.0, 0.4231], ["C", 0.1667, 0.3333, 0.4231], ["C", 0.3333, 0.6667, 0.4231], ["C", 0.3333, 0.1667, 0.4231], ["C", 0.5, 0.5, 0.4231], ["C", 0.6667, 0.8333, 0.4231], ["C", 0.5, 1.0, 0.4231], ["C", 0.6667, 0.3333, 0.4231], ["C", 0.8333, 0.6667, 0.4231], ["C", 0.8333, 0.1667, 0.4231], ["Si", 1.0, 0.5, 0.3814], ["Si", 0.1667, 0.8333, 0.3814], ["Si", 0.0, 0.0, 0.3814], ["Si", 0.1667, 0.3333, 0.3814], ["Si", 0.3333, 0.6667, 0.3814], ["Si", 0.3333, 0.1667, 0.3814], ["Si", 0.5, 0.5, 0.3814], ["Si", 0.6667, 0.8333, 0.3814], ["Si", 0.5, 1.0, 0.3814], ["Si", 0.6667, 0.3333, 0.3814], ["Si", 0.8333, 0.6667, 0.3814], ["Si", 0.8333, 0.1667, 0.3814], ["C", 0.1667, 0.6667, 0.3675], ["C", 0.3333, 0.0, 0.3675], ["C", 0.1667, 0.1667, 0.3675], ["C", 0.3333, 0.5, 0.3675], ["C", 0.5, 0.8333, 0.3675], ["C", 0.5, 0.3333, 0.3675], ["C", 0.6667, 0.6667, 0.3675], ["C", 0.8333, 0.0, 0.3675], ["C", 0.6667, 0.1667, 0.3675], ["C", 0.8333, 0.5, 0.3675], ["C", 0.0, 0.8333, 0.3675], ["C", 0.0, 0.3333, 0.3675], ["H", 0.1667, 0.6667, 0.344], ["H", 0.3333, 0.0, 0.344], ["H", 0.1667, 0.1667, 0.344], ["H", 0.3333, 0.5, 0.344], ["H", 0.5, 0.8333, 0.344], ["H", 0.5, 0.3333, 0.344], ["H", 0.6667, 0.6667, 0.344], ["H", 0.8333, 0.0, 0.344], ["H", 0.6667, 0.1667, 0.344], ["H", 0.8333, 0.5, 0.344], ["H", 0.0, 0.8333, 0.344], ["H", 0.0, 0.3333, 0.344], ["Si", 0.9997, 0.4976, 0.9999], ["Si", 0.166, 0.8309, 0.0006], ["Si", 0.9986, 0.9998, 0.0005], ["Si", 0.171, 0.3326, 0.9988], ["Si", 0.332, 0.6669, 0.9998], ["Si", 0.3323, 0.166, 0.0007], ["Si", 0.5013, 0.4979, 0.9993], ["Si", 0.6688, 0.8355, 0.0], ["Si", 0.504, 0.0067, 0.9987], ["Si", 0.6668, 0.3358, 0.0008], ["Si", 0.8315, 0.6649, 0.9994], ["Si", 0.8355, 0.1665, 0.0013], ["C", 0.1657, 0.6651, 0.0145], ["C", 0.3338, 0.9994, 0.013], ["C", 0.1661, 0.1659, 0.0138], ["C", 0.3353, 0.5006, 0.0127], ["C", 0.5004, 0.836, 0.0122], ["C", 0.4991, 0.3322, 0.0146], ["C", 0.6653, 0.6666, 0.0135], ["C", 0.8335, 0.0003, 0.0149], ["C", 0.6694, 0.1695, 0.0138], ["C", 0.8346, 0.5001, 0.014], ["C", 0.9997, 0.8329, 0.0131], ["C", 0.0038, 0.3328, 0.0133], ["Si", 0.1661, 0.6661, 0.0555], ["Si", 0.3335, 0.9997, 0.055], ["Si", 0.1663, 0.1667, 0.0553], ["Si", 0.3338, 0.5, 0.0548], ["Si", 0.4999, 0.834, 0.0547], ["Si", 0.4998, 0.3333, 0.0556], ["Si", 0.6659, 0.6663, 0.055], ["Si", 0.8333, 0.9999, 0.0557], ["Si", 0.667, 0.1671, 0.0553], ["Si", 0.8337, 0.5, 0.0553], ["Si", 0.9996, 0.8329, 0.055], ["Si", 0.0011, 0.3333, 0.0551], ["C", 0.1667, 0.5, 0.0691], ["C", 0.3333, 0.8333, 0.0691], ["C", 0.1667, 1.0, 0.0691], ["C", 0.3333, 0.3333, 0.0691], ["C", 0.5, 0.6667, 0.0691], ["C", 0.5, 0.1667, 0.0691], ["C", 0.6667, 0.5, 0.0691], ["C", 0.8333, 0.8333, 0.0691], ["C", 0.6667, 1.0, 0.0691], ["C", 0.8333, 0.3333, 0.0691], ["C", 0.0, 0.6667, 0.0691], ["C", 0.0, 0.1667, 0.0691], ["Si", 0.1667, 0.5, 0.1108], ["Si", 0.3333, 0.8333, 0.1108], ["Si", 0.1667, 1.0, 0.1108], ["Si", 0.3333, 0.3333, 0.1108], ["Si", 0.5, 0.6667, 0.1108], ["Si", 0.5, 0.1667, 0.1108], ["Si", 0.6667, 0.5, 0.1108], ["Si", 0.8333, 0.8333, 0.1108], ["Si", 0.6667, 1.0, 0.1108], ["Si", 0.8333, 0.3333, 0.1108], ["Si", 0.0, 0.6667, 0.1108], ["Si", 0.0, 0.1667, 0.1108], ["C", 0.1667, 0.6667, 0.1247], ["C", 0.3333, 0.0, 0.1247], ["C", 0.1667, 0.1667, 0.1247], ["C", 0.3333, 0.5, 0.1247], ["C", 0.5, 0.8333, 0.1247], ["C", 0.5, 0.3333, 0.1247], ["C", 0.6667, 0.6667, 0.1247], ["C", 0.8333, 0.0, 0.1247], ["C", 0.6667, 0.1667, 0.1247], ["C", 0.8333, 0.5, 0.1247], ["C", 0.0, 0.8333, 0.1247], ["C", 0.0, 0.3333, 0.1247], ["Si", 0.1667, 0.6667, 0.1662], ["Si", 0.3333, 0.0, 0.1662], ["Si", 0.1667, 0.1667, 0.1662], ["Si", 0.3333, 0.5, 0.1662], ["Si", 0.5, 0.8333, 0.1662], ["Si", 0.5, 0.3333, 0.1662], ["Si", 0.6667, 0.6667, 0.1662], ["Si", 0.8333, 0.0, 0.1662], ["Si", 0.6667, 0.1667, 0.1662], ["Si", 0.8333, 0.5, 0.1662], ["Si", 0.0, 0.8333, 0.1662], ["Si", 0.0, 0.3333, 0.1662], ["C", 1.0, 0.5, 0.1799], ["C", 0.1667, 0.8333, 0.1799], ["C", 0.0, 0.0, 0.1799], ["C", 0.1667, 0.3333, 0.1799], ["C", 0.3333, 0.6667, 0.1799], ["C", 0.3333, 0.1667, 0.1799], ["C", 0.5, 0.5, 0.1799], ["C", 0.6667, 0.8333, 0.1799], ["C", 0.5, 1.0, 0.1799], ["C", 0.6667, 0.3333, 0.1799], ["C", 0.8333, 0.6667, 0.1799], ["C", 0.8333, 0.1667, 0.1799], ["Si", 1.0, 0.5, 0.2216], ["Si", 0.1667, 0.8333, 0.2216], ["Si", 0.0, 0.0, 0.2216], ["Si", 0.1667, 0.3333, 0.2216], ["Si", 0.3333, 0.6667, 0.2216], ["Si", 0.3333, 0.1667, 0.2216], ["Si", 0.5, 0.5, 0.2216], ["Si", 0.6667, 0.8333, 0.2216], ["Si", 0.5, 1.0, 0.2216], ["Si", 0.6667, 0.3333, 0.2216], ["Si", 0.8333, 0.6667, 0.2216], ["Si", 0.8333, 0.1667, 0.2216], ["C", 0.1667, 0.6667, 0.2355], ["C", 0.3333, 0.0, 0.2355], ["C", 0.1667, 0.1667, 0.2355], ["C", 0.3333, 0.5, 0.2355], ["C", 0.5, 0.8333, 0.2355], ["C", 0.5, 0.3333, 0.2355], ["C", 0.6667, 0.6667, 0.2355], ["C", 0.8333, 0.0, 0.2355], ["C", 0.6667, 0.1667, 0.2355], ["C", 0.8333, 0.5, 0.2355], ["C", 0.0, 0.8333, 0.2355], ["C", 0.0, 0.3333, 0.2355], ["H", 0.1667, 0.6667, 0.259], ["H", 0.3333, 0.0, 0.259], ["H", 0.1667, 0.1667, 0.259], ["H", 0.3333, 0.5, 0.259], ["H", 0.5, 0.8333, 0.259], ["H", 0.5, 0.3333, 0.259], ["H", 0.6667, 0.6667, 0.259], ["H", 0.8333, 0.0, 0.259], ["H", 0.6667, 0.1667, 0.259], ["H", 0.8333, 0.5, 0.259], ["H", 0.0, 0.8333, 0.259], ["H", 0.0, 0.3333, 0.259], ["O", 0.3788, 0.5038, 0.6898], ["O", 0.1059, 0.9079, 0.8649], ["O", 0.4769, 0.9409, 0.7954], ["Ta", 0.4802, 0.7975, 0.8247], ["O", 0.4622, 0.0353, 0.9033], ["O", 0.5144, 0.5141, 0.6377], ["N", 0.1956, 0.6723, 0.6936], ["O", 0.1634, 0.8129, 0.9643], ["N", 0.3804, 0.1656, 0.6906], ["O", 0.5907, 0.7346, 0.8074], ["O", 0.9088, 0.5888, 0.8101], ["Ta", 0.0759, 0.9817, 0.7333], ["O", 0.319, 0.6698, 0.6398], ["N", 0.8724, 0.5224, 0.699], ["Ta", 0.1661, 0.1042, 0.865], ["O", 0.298, 0.1758, 0.8322], ["Be", 0.8138, 0.0539, 0.7283], ["Ta", 0.5064, 0.897, 0.8889], ["O", 0.3385, 0.1543, 0.6368], ["N", 0.1127, 0.8811, 0.6981], ["O", 0.9984, 0.3327, 0.6888], ["O", 0.6854, 0.0644, 0.7423], ["Ta", 0.3406, 0.6547, 0.7142], ["O", 0.9656, 0.3815, 0.8189], ["Ta", 0.1828, 0.0293, 0.6696], ["Ta", 0.5289, 0.1829, 0.6633], ["N", 0.1304, 0.1476, 0.6944], ["O", 0.9516, 0.1591, 0.9167], ["N", 0.012, 0.1257, 0.8525], ["Ta", 0.2904, 0.5525, 0.8892], ["N", 0.007, 0.4894, 0.9617], ["O", 0.9769, 0.8898, 0.8071], ["Ta", 0.5897, 0.1033, 0.7719], ["N", 0.4232, 0.707, 0.8631], ["O", 0.6599, 0.3465, 0.9647], ["Ta", 0.8673, 0.6894, 0.9007], ["O", 0.7267, 0.2523, 0.793], ["N", 0.0691, 0.6237, 0.7584], ["Ta", 0.3505, 0.3108, 0.7126], ["O", 0.1973, 0.9205, 0.7582], ["Be", 0.675, 0.5151, 0.9503], ["O", 0.5759, 0.9709, 0.8507], ["Ta", 0.9356, 0.317, 0.9323], ["O", 0.6883, 0.8557, 0.9644], ["O", 0.7038, 0.5438, 0.9159], ["O", 0.3173, 0.7345, 0.9094], ["Ta", 0.0033, 0.775, 0.83], ["N", 0.5166, 0.7999, 0.6909], ["O", 0.1792, 0.8284, 0.641], ["Ta", 0.3333, 0.3111, 0.936], ["O", 0.8227, 0.0368, 0.6931], ["N", 0.832, 0.1532, 0.6414], ["Ta", 0.839, 0.9789, 0.9369], ["O", 0.5068, 0.4789, 0.9629], ["O", 0.0324, 0.6835, 0.9119], ["Ta", 0.0012, 0.1734, 0.6649], ["O", 0.696, 0.653, 0.6897], ["O", 0.1904, 0.8001, 0.8157], ["N", 0.5073, 0.0119, 0.6427], ["N", 0.6028, 0.6714, 0.7482], ["Ta", 0.0723, 0.299, 0.8307], ["Ta", 0.0989, 0.2803, 0.7559], ["Ta", 0.0345, 0.6801, 0.7176], ["O", 0.9658, 0.3442, 0.7586], ["O", 0.9774, 0.4908, 0.6392], ["O", 0.9851, 0.0021, 0.9646], ["O", 0.6631, 0.9289, 0.9104], ["O", 0.4555, 0.1672, 0.7712], ["O", 0.3136, 0.6656, 0.964], ["O", 0.2189, 0.1926, 0.9036], ["Ta", 0.5514, 0.6535, 0.6688], ["N", 0.25, 0.1978, 0.7478], ["Be", 0.2255, 0.7193, 0.6579], ["O", 0.2206, 0.4264, 0.8561], ["Ta", 0.4494, 0.585, 0.7753], ["N", 0.9174, 0.7698, 0.7364], ["O", 0.5433, 0.4074, 0.7208], ["Ta", 0.7197, 0.6028, 0.7321], ["N", 0.9617, 0.0758, 0.7437], ["O", 0.8433, 0.1652, 0.9648], ["O", 0.33, 0.1732, 0.9646], ["O", 0.191, 0.3295, 0.9622], ["Ta", 0.157, 0.6633, 0.941], ["Ta", 0.8626, 0.3755, 0.6738], ["O", 0.812, 0.647, 0.9645], ["O", 0.3237, 0.6568, 0.7983], ["Ta", 0.6513, 0.9767, 0.6684], ["Ta", 0.5745, 0.1886, 0.9324], ["O", 0.1471, 0.3198, 0.6391], ["O", 0.6703, 0.347, 0.639], ["N", 0.658, 0.8324, 0.6414], ["N", 0.6806, 0.1945, 0.6861], ["O", 0.4872, 0.2917, 0.9187], ["O", 0.3767, 0.7802, 0.7466], ["N", 0.7618, 0.2761, 0.9155], ["N", 0.1534, 0.2691, 0.7953], ["N", 0.2861, 0.4752, 0.7427], ["Ta", 0.8906, 0.451, 0.7827], ["Ta", 0.2358, 0.7818, 0.7758], ["O", 0.8477, 0.6753, 0.8603], ["O", 0.1027, 0.4727, 0.9096], ["O", 0.3866, 0.4883, 0.9118], ["O", 0.7631, 0.4809, 0.7587], ["O", 0.5213, 0.0411, 0.9631], ["Ta", 0.3363, 0.2362, 0.7906], ["N", 0.0228, 0.0177, 0.6422], ["O", 0.8821, 0.8668, 0.9116], ["N", 0.4644, 0.4296, 0.7912]]}, "definitions": "The barrier for holes is the channel's valence edge less the insulator's, and that for electrons is the insulator's conduction edge less the channel's. By our own rule, the glass's valence edge passes over one filled level for every 20 anions, which in oxides usually puts it 0.2 to 0.7 eV under the highest, and with nitrogen can put it further. Its conduction edge passes over up to as many empty levels that are spread over fewer than ten atoms.", "run_times": ["r²SCAN and HSE06 on the channel's crystal (8 atoms): 8 s on 16 vCPUs (Intel Xeon).", "melt, quench and vibrations of the glass with PET-MAD, 6 runs (101 atoms): 1,481 to 1,685 s each on 4 vCPUs (AMD EPYC).", "r²SCAN relaxation of the glass in the DFT code, 6 runs (101 atoms): 166 to 903 s each on 16 vCPUs (Intel Xeon).", "levels of the glass in the DFT code, once with HSE06 and twice with dielectric-dependent PBE0, 6 runs (101 atoms): 319 to 426 s each on 16 vCPUs (Intel Xeon).", "melt and quench of the insulator on the channel with PET-MAD, 10 runs (276 atoms): 1,083 to 1,763 s each on 16 vCPUs (AMD EPYC).", "r²SCAN relaxation of the stack in the DFT code, 10 runs (372 atoms): 235 to 681 s each on 16 vCPUs (Intel Xeon)."]}